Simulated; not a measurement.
{"formula": "Y2HfCo2", "space_group": "Immm", "property": "plasma frequency and Fermi velocity", "method": {"name": "r²SCAN", "program": "The DFT code and BoltzTraP2 26.3.1", "known_error": "In our tests on 28 metals, its plasma frequencies missed the measured ones by 13% in the median and were mostly too high, most of all in the magnets Fe and FeSn, at 1.7 and 2.6 times the measured."}, "notes": ["BoltzTraP2 interpolated the bands from 2158 irreducible k-points. The sums over the Fermi surface are at 300 K, without spin–orbit coupling. The plasma frequency is Drude's, unscreened. All electrons are taken to have one mean free path λ, which isn't calculated. Correlations that make electrons heavier are left out.", "These are the figures of the magnetic order that is given, and can change much with that order.", "The remaining notes are on the crystal's structure and ground state.", "r²SCAN puts the magnetic metals Cr, Fe and Co too low in energy beside many of their compounds, so one that has been made can seem unstable, most of all where that element is among its competing phases.", "r²SCAN can give a metal moments that are too large, or that the real one lacks, and can choose the wrong order."], "values": {"plasma_frequency_eV": 2.7, "rms_fermi_velocity_1e5_m_per_s": 2.69, "resistivity_times_mean_free_path_1e-16_ohm_m2": 19.5, "lowest_plasma_frequency_eV": 1.7, "highest_plasma_frequency_eV": 3.11, "resistivity_times_mean_free_path_along_best_axis_1e-16_ohm_m2": 14.9, "resistivity_times_mean_free_path_along_worst_axis_1e-16_ohm_m2": 39.2}, "structure": {"cell": {"a": 3.821, "b": 5.714, "c": 9.353}, "sites": [["Y", "4i", 0, 0, 0.2981], ["Hf", "2b", 0, 0.5, 0.5], ["Co", "4g", 0, 0.2993, 0]], "relaxed_in": "r²SCAN", "starting_structure": "a calculated one from the Alexandria database"}, "ground_state": {"method": "r²SCAN", "program": "dft", "energy_above_hull_meV_per_atom": 142, "magnetic_order": "antiferromagnetic"}, "notes_on_the_results": {"notes": ["The plasma frequency is 3.11 eV along a, 3.06 along b and 1.70 along c, with a root mean square of 2.70. On their own k-mesh, these sums have 0.79 states per eV and atom at the Fermi level.", "The resistivity times λ is 14.9 × 10⁻¹⁶ Ω m² along a, 16.4 along b and 39.2 along c, with a harmonic mean of 19.5."]}, "run_times": {"this_property": ["r²SCAN single point with band energies, 11 runs (10 atoms, 480 k-points, spin-polarised): from 43 s (bands at 114 k-points) to 93 s (bands at 540 k-points) on 16 vCPUs (AMD EPYC), summing to 13 min.", "BoltzTraP2, band interpolation and Boltzmann transport, 4 runs (10 atoms, 14 bands): from 5 s (114 irreducible k-points) to 27 s (2,158 irreducible k-points) on 4 vCPUs (AMD EPYC), summing to 45 s.", "Together these used 3.5 vCPU-hours."]}}